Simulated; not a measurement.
{"formula": "C30H26N4S4", "space_group": "P-1", "property": "electric field gradients and quadrupole couplings", "method": {"name": "r²SCAN+rVV10", "program": "dft", "known_error": "In our tests on 74 crystals, 83 quadrupole couplings of various elements lay typically 10% from the measured ones, and within 25% four times in five, though small ones can be far off."}, "notes": ["The gradients are for atoms at rest. Vzz is the tensor's principal value of largest size. A coupling is the size of eQVzz/h, for the isotope's tabulated quadrupole moment Q (Stone, IAEA, INDC(NDS)-0833, 2021). A site's number counts its element's sites in the structure's order.", "Our tests had no ²H, and no ¹⁴N in a molecule. Where water or a CH₃, NH₃ or NH₄ group turns, a measured coupling is an average, and can be far smaller.", "The remaining notes are on the crystal's structure and ground state.", "In a crystal of molecules, the gap in r²SCAN+rVV10 was typically 35 to 45% narrower than by G₀W₀ in our tests."], "caution": "Some of these results are doubtful; see the notes after them.", "structure": {"cell": {"a": 7.938, "b": 8.6, "c": 11.029, "alpha": 75.33, "beta": 67.75, "gamma": 64.78}, "sites": [["C", "2i", 0.0318, 0.494, 0.1622], ["C", "2i", 0.1245, 0.5939, 0.0639], ["C", "2i", 0.156, 0.1371, 0.6201], ["C", "2i", 0.1144, 0.3157, 0.1581], ["C", "2i", 0.1122, 0.9703, 0.8186], ["C", "2i", 0.1412, 0.7902, 0.4878], ["C", "2i", 0.283, 0.2464, 0.0576], ["C", "2i", 0.2913, 0.9481, 0.8263], ["C", "2i", 0.3373, 0.1265, 0.6196], ["C", "2i", 0.3228, 0.6357, 0.4937], ["C", "2i", 0.3659, 0.3593, 0.9637], ["C", "2i", 0.4059, 0.0285, 0.7236], ["C", "2i", 0.3689, 0.5579, 0.2733], ["C", "2i", 0.3906, 0.6028, 0.6008], ["C", "2i", 0.4341, 0.5303, 0.3907], ["H", "2i", 0.1015, 0.4459, 0.7615], ["H", "2i", 0.0652, 0.7333, 0.0641], ["H", "2i", 0.016, 0.9123, 0.8963], ["H", "2i", 0.0478, 0.2306, 0.2314], ["H", "2i", 0.103, 0.8734, 0.5614], ["H", "2i", 0.1603, 0.8653, 0.3908], ["H", "2i", 0.212, 0.5873, 0.3016], ["H", "2i", 0.3057, 0.6848, 0.6804], ["H", "2i", 0.4218, 0.1917, 0.5387], ["H", "2i", 0.3395, 0.8683, 0.909], ["H", "2i", 0.3493, 0.1082, 0.0508], ["H", "2i", 0.4475, 0.4452, 0.2183], ["H", "2i", 0.5476, 0.0145, 0.7245], ["N", "2i", 0.0459, 0.0607, 0.7172], ["N", "2i", 0.2886, 0.5297, 0.966], ["S", "2i", 0.0758, 0.2577, 0.4834], ["S", "2i", 0.4105, 0.7395, 0.1551]], "relaxed_in": "r²SCAN+rVV10", "starting_structure": "a measured one from the Crystallography Open Database"}, "values": {"sites": {"C1": {"Vzz_1e21_V_per_m2": 2.5, "asymmetry": 0.13}, "C2": {"Vzz_1e21_V_per_m2": 3.01, "asymmetry": 0.66}, "C3": {"Vzz_1e21_V_per_m2": -2.05, "asymmetry": 0.92}, "C4": {"Vzz_1e21_V_per_m2": 3.66, "asymmetry": 0.11}, "C5": {"Vzz_1e21_V_per_m2": 2.9, "asymmetry": 0.74}, "C6": {"Vzz_1e21_V_per_m2": 2.96, "asymmetry": 0.45}, "C7": {"Vzz_1e21_V_per_m2": 2.09, "asymmetry": 0.31}, "C8": {"Vzz_1e21_V_per_m2": 2.73, "asymmetry": 0.04}, "C9": {"Vzz_1e21_V_per_m2": 2.42, "asymmetry": 0.29}, "C10": {"Vzz_1e21_V_per_m2": 2.39, "asymmetry": 0.55}, "C11": {"Vzz_1e21_V_per_m2": 2.02, "asymmetry": 0.99}, "C12": {"Vzz_1e21_V_per_m2": 3.89, "asymmetry": 0.02}, "C13": {"Vzz_1e21_V_per_m2": 2.96, "asymmetry": 0.45}, "C14": {"Vzz_1e21_V_per_m2": 2.68, "asymmetry": 0.15}, "C15": {"Vzz_1e21_V_per_m2": 2.57, "asymmetry": 0.43}, "H1": {"Vzz_1e21_V_per_m2": 2.87, "asymmetry": 0.07, "isotope": "2H", "quadrupole_coupling_size_MHz": 0.199, "highest_NQR_line_MHz": 0.152}, "H2": {"Vzz_1e21_V_per_m2": 2.84, "asymmetry": 0.08, "isotope": "2H", "quadrupole_coupling_size_MHz": 0.196, "highest_NQR_line_MHz": 0.151}, "H3": {"Vzz_1e21_V_per_m2": 2.81, "asymmetry": 0.08, "isotope": "2H", "quadrupole_coupling_size_MHz": 0.194, "highest_NQR_line_MHz": 0.15}, "H4": {"Vzz_1e21_V_per_m2": 2.87, "asymmetry": 0.04, "isotope": "2H", "quadrupole_coupling_size_MHz": 0.198, "highest_NQR_line_MHz": 0.151}, "H5": {"Vzz_1e21_V_per_m2": 2.71, "asymmetry": 0.04, "isotope": "2H", "quadrupole_coupling_size_MHz": 0.187, "highest_NQR_line_MHz": 0.142}, "H6": {"Vzz_1e21_V_per_m2": 2.57, "asymmetry": 0.02, "isotope": "2H", "quadrupole_coupling_size_MHz": 0.177, "highest_NQR_line_MHz": 0.134}, "H7": {"Vzz_1e21_V_per_m2": 2.73, "asymmetry": 0.03, "isotope": "2H", "quadrupole_coupling_size_MHz": 0.189, "highest_NQR_line_MHz": 0.143}, "H8": {"Vzz_1e21_V_per_m2": 2.81, "asymmetry": 0.08, "isotope": "2H", "quadrupole_coupling_size_MHz": 0.194, "highest_NQR_line_MHz": 0.149}, "H9": {"Vzz_1e21_V_per_m2": 2.84, "asymmetry": 0.08, "isotope": "2H", "quadrupole_coupling_size_MHz": 0.196, "highest_NQR_line_MHz": 0.151}, "H10": {"Vzz_1e21_V_per_m2": 2.85, "asymmetry": 0.07, "isotope": "2H", "quadrupole_coupling_size_MHz": 0.197, "highest_NQR_line_MHz": 0.151}, "H11": {"Vzz_1e21_V_per_m2": 2.88, "asymmetry": 0.08, "isotope": "2H", "quadrupole_coupling_size_MHz": 0.199, "highest_NQR_line_MHz": 0.153}, "H12": {"Vzz_1e21_V_per_m2": 2.66, "asymmetry": 0.05, "isotope": "2H", "quadrupole_coupling_size_MHz": 0.184, "highest_NQR_line_MHz": 0.14}, "H13": {"Vzz_1e21_V_per_m2": 2.87, "asymmetry": 0.06, "isotope": "2H", "quadrupole_coupling_size_MHz": 0.198, "highest_NQR_line_MHz": 0.151}, "N1": {"Vzz_1e21_V_per_m2": -9.05, "asymmetry": 0.07, "Vzz_axis": "at 59° to its shortest bond (to C)", "isotope": "14N", "quadrupole_coupling_size_MHz": 4.47, "highest_NQR_line_MHz": 3.43}, "N2": {"Vzz_1e21_V_per_m2": -9.27, "asymmetry": 0.1, "Vzz_axis": "at 59° to its shortest bond (to C)", "isotope": "14N", "quadrupole_coupling_size_MHz": 4.58, "highest_NQR_line_MHz": 3.55}, "S1": {"Vzz_1e21_V_per_m2": -22.3, "asymmetry": 0.82, "isotope": "33S", "quadrupole_coupling_size_MHz": 37.5, "highest_NQR_line_MHz": 20.7}, "S2": {"Vzz_1e21_V_per_m2": -22.4, "asymmetry": 0.81, "isotope": "33S", "quadrupole_coupling_size_MHz": 37.5, "highest_NQR_line_MHz": 20.7}}}, "ground_state": {"method": "r²SCAN+rVV10", "program": "dft", "energy_above_hull_meV_per_atom": 204, "magnetic_order": "none"}, "notes_on_the_results": {"notes": ["By Löwdin's projections, N1's p orbital along the axis of Vzz holds 1.60 electrons, and the two across it 1.17 each on average; N2's p orbital along the axis of Vzz holds 1.61 electrons, and the two across it 1.16 each on average. These counts move charge from anions to cations, so they compare only between sites with like neighbours, and to about 0.03 electron. In our tests such counts followed large changes of a gradient, but not always those of about 10%.", "Where the asymmetry is near 1, Vzz's sign and axis say little.", "The remaining notes are on the crystal's structure and ground state.", "Its volume ends 8% smaller and its cell's a ends 6% shorter than in the measured structure from which it began. The calculation leaves out thermal and zero-point expansion."]}, "run_times": {"this_property": ["r²SCAN+rVV10 single point with electric field gradients (64 atoms, 75 k-points): 50 s on 16 vCPUs (Intel Xeon).", "r²SCAN+rVV10 single point (64 atoms, 75 k-points): 34 s on 16 vCPUs (AMD EPYC).", "Together these used 22 vCPU-minutes."]}}